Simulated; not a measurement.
{"formula": "BaRhAl", "space_group": "Pnma", "property": "optical response and colour of a metal", "method": {"name": "r²SCAN", "program": "dft", "known_error": "In our tests on 21 metals, its reflectance near 633 nm missed the measured one by 4 percentage points in the median, but by 19 to 28 in copper, TiN and AuAl₂, and in an earlier test by 38 in VN."}, "notes": ["The spectrum is that of independent particles, without local fields or spin–orbit coupling. The free electrons' damping isn't calculated, but taken as 0.1 eV. The transitions between bands are smeared by 0.1 eV, and their lifetimes, which would smooth peaks and dips, are left out.", "A reflectance is a flat surface's at normal incidence, and the colour is that of its mirror reflection in daylight. They and ε are means over polarisations. The film is free-standing and has that mean ε, and the sunlight is AM1.5G. The sphere is far smaller than the wavelength, and a value for a range is a mean over photon energy. The dip is the lowest clear local minimum from 390 to 750 nm, and its place is only rough.", "The lowest plasmon is taken as the first energy at which ε₁ rises through zero with an ε₂ under 2, or under 5 if that zero is sharp. The strongest peak of energy loss can lie far higher. Over 8 eV ε₁ often grazes zero, so the plasmon can be many eV wide, and another zero could have counted. Its energy hasn't been tested against measurement."], "caution": "The crystal's structure or ground state is in some doubt; see the notes after the results.", "values": {"unscreened_plasma_energy_of_free_electrons_eV": 3.4, "least_unscreened_plasma_energy_over_polarisations_eV": 3.16, "polarisation_of_plasmon_and_onset": "along b", "lowest_plasmon_eV": 9.71, "interband_onset_eV": null, "reflectance_percent": {"450 nm": 51, "550 nm": 54, "633 nm": 54, "650 nm": 53}, "permittivity_at_633_nm": {"ε1": -2.6, "ε2": 17}, "dip_in_reflectance": {"wavelength_nm": 700, "reflectance_percent": 51}, "interband_ε2": {"0.5 eV": 50, "0.75 eV": 38, "1 eV": 28, "1.25 eV": 26, "1.5 eV": 17, "2 eV": 17, "3 eV": 8.8, "5 eV": 3.7}, "plasmonic_quality_−ε1/ε2_at_633_nm": 0.15, "colour_CIELAB": {"L*": 78, "a*": 1, "b*": 2, "C*": 2}, "sunlight_absorbed_by_an_opaque_piece_percent": 42, "daylight_through_a_10_nm_film_percent": 30, "width_of_hyperbolic_range_eV": 0.0, "absorption_of_a_small_sphere_in_water_um2_per_um3": {"400 to 700 nm": 22, "700 to 1350 nm": 7.1}, "mean_interband_ε2_from_800_to_2500_nm": 30}, "structure": {"cell": {"a": 7.636, "b": 4.174, "c": 9.713}, "sites": [["Ba", "4c", 0.0322, 0.25, 0.1824], ["Rh", "4c", 0.3007, 0.25, 0.9168], ["Al", "4c", 0.1151, 0.25, 0.5322]], "relaxed_in": "r²SCAN", "starting_structure": "a guess, made by putting other elements into a known structure and scaling its cell"}, "ground_state": {"method": "r²SCAN", "program": "dft", "energy_above_hull_meV_per_atom": 267, "magnetic_order": "none"}, "notes_on_the_results": {"notes": ["The free electrons' plasma energy is 3.40 eV (3.2 along a, 3.7 along b and 3.3 along c). The plasmon is given for light polarised along b, where the crystal conducts best. That polarisation's ε₁ first rises through zero at 7.07 eV, but with an ε₂ of 2.1 that is too damped to count as a plasmon. With such a loss a zero counts only if its width is under a fifth of its energy, and this one's width is 3.61 eV. The lowest zero that is sharp, or has little loss, is the plasmon at 9.71 eV.", "For light polarised along b, the ε₂ of the transitions between bands is already over 1 at 0.3 eV, the lowest energy that is looked at, so no onset is given. A clear window, in which it stays under 1 just above the plasmon, is looked for only where the plasmon lies under 5 eV.", "At 633 nm, by axis, ε is 0.59 + 19i along a, −6.9 + 20i along b and −1.4 + 13i along c. Depending on the polarisation, it reflects 53% along a, 61% along b and 49% along c, a contrast of 12 points.", "The absorption of a small sphere of it in water has no strong, clear peak between 0.5 and 5 eV, but rises to 86 μm² per μm³ by 5 eV. The sphere's plasmon needs ε₁ near −3.5 and a small ε₂.", "From 4.67 eV to 6.80 eV, ε₁ is negative for one polarisation and positive for another, and that is the widest of several such stretches. But to count as hyperbolic it has to be larger in size than ε₂ in both, and no such range is 0.05 eV wide. Within that stretch it comes nearest at 5.30 eV, where ε is −0.39 + 4.2i along a, −0.84 + 3.2i along b and 1.1 + 3.9i along c.", "The remaining notes are on the crystal's structure and ground state.", "The crystal's relaxation moved far from the starting structure."]}, "run_times": {"this_property": ["r²SCAN single point with independent-particle optics (12 atoms, 192 k-points, 96-point k-mesh for the optics, 188 bands, k·p interpolation between the k-points): 2.4 min on 4 vCPUs (AMD EPYC)."]}}